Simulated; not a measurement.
{"formula": "Ba3Mn2NbO9", "space_group": "C2/m", "property": "magnetic ground state among collinear orders", "method": {"name": "r²SCAN+U (U = 1.7 eV on Mn)", "program": "dft", "known_error": "On oxides and halides with a U in our tests, it told rightly whether a magnet has a net moment or is an antiferromagnet in 158 of 184, missed measured ordered moments by 0.3 μB on average, and gave an order to 10 of 11 that really have none. Its competing phases and elements may have used one too. Put on one zero, their energies agreed within 0.13 meV per atom in nine of ten, but about one magnetic run in fifty ended in another state."}, "notes": ["The moments are spins alone, and a site's is that within a sphere whose radius is about 0.4 of its atom's shortest bond.", "A label such as O1 counts that element's sites, in the structure's order.", "In our tests on oxides, the gap in r²SCAN with a U missed measured ones by 0.5 eV on average, and was about as often too wide as too narrow."], "caution": "Some of these results are doubtful; see the notes after them.", "structure": {"cell": {"a": 9.976, "b": 5.574, "c": 6.956, "beta": 92.64}, "sites": [["Ba", "2a", 0, 0, 0], ["Ba", "4i", 0.3325, 0, 0.6735], ["Mn", "4i", 0.3348, 0, 0.1582], ["Nb", "2c", 0, 0, 0.5], ["O", "2b", 0, 0.5, 0], ["O", "4e", 0.25, 0.25, 0], ["O", "4i", 0.1588, 0, 0.3417], ["O", "8j", 0.0852, 0.2549, 0.6701]], "relaxed_in": "r²SCAN+U (U = 1.7 eV on Mn)", "starting_structure": "a calculated one from the Alexandria database"}, "values": {"magnetic_order": "antiferromagnetic", "kind_of_order_is_decided_in_this_method": true, "net_moment_μB_per_formula_unit": 0.0, "site_moments_μB": {"Mn": [3.08, -3.08], "O1": [0.11, -0.11]}, "list_of_orders": [{"order": "parallel spins", "energy_meV_per_magnetic_atom": 0}, {"order": "spins opposed in 1/6 of the Mn–Mn pairs at 3.95 Å and 1/3 at 5.74 Å", "energy_meV_per_magnetic_atom": 27}, {"order": "spins opposed in none of the Mn–Mn pairs at 3.95 Å and all at 5.74 Å", "energy_meV_per_magnetic_atom": 33}, {"order": "spins opposed in 1/3 of the Mn–Mn pairs at 3.95 Å and 2/3 at 5.74 Å", "energy_meV_per_magnetic_atom": 42}, {"order": "the ground state's order (spins opposed in 2/3 of the Mn–Mn pairs at 3.95 Å and 2/3 at 5.74 Å)", "energy_meV_per_magnetic_atom": 84}, {"order": "spins opposed in all of the Mn–Mn pairs at 3.95 Å and none at 5.74 Å", "energy_meV_per_magnetic_atom": 288}]}, "ground_state": {"method": "r²SCAN+U", "program": "dft", "energy_above_hull_meV_per_atom": 34}, "notes_on_the_results": {"notes": ["By their coarse meshes of k-points, the list's energies can be several meV off.", "The crystal's relaxation began in space group P-3m1 with 15 atoms in the primitive cell, and didn't keep that symmetry.", "Spins are opposed in all of the Mn–Mn pairs at 3.89 Å and in none at 4.05 Å. The spins form alternating (010) layers, 2.8 Å apart. The pairs that O bridges at over 140° are Mn–O–Mn at 3.89 Å (180°), all opposed; and Mn–O–Mn at 4.05 Å (180°), all parallel.", "This is the lowest state found from nine collinear starts. The list's distances and energies, per Mn, are from rougher runs with fewer k-points, on the structure to which parallel spins first relaxed. With the two compared states relaxed and with the full k-points, this state lies 16.0 meV per Mn below parallel spins. The list leaves out further states, from +71 up. In the list, the states at 0, +27, +33, +42 and +288 are metals.", "This order ends lower than in the list, after a relaxation that strains the crystal by up to 3.3% and shifts atoms by up to 0.09 Å.", "Parallel spins gain 8.4 meV per Mn by a distortion that changes the crystal's symmetry, to which an opposed order led, and the comparison allows for that."]}}